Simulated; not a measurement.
{"formula": "Nb2RuB2", "space_group": "P4/mnc", "property": "surface energy and work function", "of": {"face": "(0 0 1)", "termination": "half a plane of Nb, with Ru at 1.50 Å beneath it as cut"}, "method": {"name": "r²SCAN on a slab", "program": "dft", "known_error": "In our r²SCAN tests, work functions were 0.2 eV too low on average and up to 0.7 (37 faces of 16 crystals), and five elements' mean surface energies within 21% of measurement; compounds' are untested."}, "notes": ["The surface stress is rough: in our test on one face of a metal, it went from 0.8 to 1.9 N/m with the mesh and the thickness.", "The cut leaves half of one plane on each side, and a face that ends in a whole plane can have very different values.", "The cut breaks 34.5 Nb–B (2.41 to 2.47 Å), 34.5 Nb–Nb (2.96 to 3.41 Å), 23.0 Nb–Ru (2.71 to 2.83 Å) and 2.9 Ru–Ru (3.01 Å) bonds per nm², for the two new faces together.", "The slab is bare and stoichiometric. A learned potential (PET-OMat) chose its cut and starting positions, from which r²SCAN relaxed it. A reconstruction may have been missed, and no other thickness was tried."], "structure": {"cell": {"a": 5.899, "c": 6.811}, "sites": [["Nb", "8h", 0.1667, 0.313, 0], ["Ru", "4e", 0, 0, 0.2792], ["B", "8g", 0.1122, 0.6122, 0.25]], "relaxed_in": "r²SCAN", "starting_structure": "a calculated one from the Open Quantum Materials Database", "slab": {"atoms": 40, "thickness_A": 13.6, "surface_cell": {"a": 5.9, "b": 5.9, "gamma": 90.0}}}, "values": {"surface_energy_J_per_m2": 3.68, "work_function_eV": 3.33, "tensile_surface_stress_averaged_over_directions_N_per_m": 4.4, "outer_atoms_move_out_from_slab_middle_A": {"Nb": -0.28}}, "ground_state": {"method": "r²SCAN", "program": "dft", "energy_above_hull_meV_per_atom": 33, "magnetic_order": "none"}, "notes_on_the_results": {"notes": ["Another cut of this face gives 3.61 J/m², as the mean of its two sides."]}, "run_times": {"this_property": ["The learned potential PET-OMat, first guess at the structure, which DFT may not use (20 atoms): 14 s on 4 vCPUs (AMD EPYC).", "The learned potential PET-OMat, screening and relaxations of candidate slabs, 4 runs: from 48 s (at most 112 atoms, 1 face) to 3.2 min (at most 112 atoms, 12 faces) on 16 vCPUs (AMD EPYC), summing to 6.0 min.", "r²SCAN relaxation in a fixed cell, 5 runs (cell with vacuum): from 40 s (40 atoms, 49 k-points, 7 steps) to 58 s (60 atoms, 28 k-points, 7 steps) on 16 vCPUs (AMD EPYC), summing to 4.1 min.", "r²SCAN single point, 8 runs: from 15 s (20 atoms, 10×10×10 k-mesh) to 73 s (60 atoms, 60 k-points, cell with vacuum) on 16 vCPUs (AMD EPYC), summing to 5.0 min.", "Together these used 4.0 vCPU-hours.", "These runs were for 5 cuts of its faces together."]}}